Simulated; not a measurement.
{"formula": "BaZnGe", "space_group": "P6_3/mmc", "property": "surface energy and work function", "of": {"face": "(1 0 -1 1)", "termination": "half a plane of Ba, with Zn at 0.30 Å beneath it as cut"}, "method": {"name": "r²SCAN on a slab", "program": "dft", "known_error": "In our r²SCAN tests, work functions were 0.2 eV too low on average and up to 0.7 (37 faces of 16 crystals), and five elements' mean surface energies within 21% of measurement; compounds' are untested."}, "notes": ["Those differ slightly, which adds to the error of any difference between the runs, and can by itself fail a check.", "The surface stress is rough: in our test on one face of a metal, it went from 0.8 to 1.9 N/m with the mesh and the thickness.", "The cut leaves half of one plane on each side, and a face that ends in a whole plane can have very different values.", "The cut breaks 15.1 Ba–Zn (3.54 Å), 10.8 Ba–Ge (3.54 Å) and 4.3 Zn–Ge (2.55 Å) bonds per nm², for the two new faces together.", "The slab is bare and stoichiometric. A learned potential (PET-OMat) chose its cut and starting positions, from which r²SCAN relaxed it. A reconstruction may have been missed, and no other thickness was tried."], "structure": {"cell": {"a": 4.424, "c": 9.782}, "sites": [["Ba", "2a", 0, 0, 0], ["Zn", "2c", "1/3", "2/3", 0.25], ["Ge", "2d", "1/3", "2/3", 0.75]], "relaxed_in": "r²SCAN", "starting_structure": "a measured one from the Crystallography Open Database", "slab": {"atoms": 48, "thickness_A": 14.3, "surface_cell": {"a": 8.85, "b": 10.74, "gamma": 78.1}}}, "values": {"surface_energy_J_per_m2": 0.74, "work_function_eV": 2.37, "tensile_surface_stress_averaged_over_directions_N_per_m": 0.4, "outer_atoms_move_out_from_slab_middle_A": {"Ba": -0.24}}, "ground_state": {"method": "r²SCAN", "program": "dft", "energy_above_hull_meV_per_atom": 0, "magnetic_order": "none"}, "notes_on_the_results": {"notes": ["Another cut of this face gives 0.8 J/m², as the mean of its two sides."]}, "run_times": {"this_property": ["The learned potential PET-OMat, first guess at the structure, which DFT may not use (6 atoms): 6 s on 4 vCPUs (AMD EPYC).", "The learned potential PET-OMat, screening and relaxations of candidate slabs, 3 runs (at most 112 atoms): from 18 s (1 face) to 4.3 min (13 faces) on 16 vCPUs (AMD EPYC), summing to 5.1 min.", "r²SCAN relaxation in a fixed cell, 4 runs (cell with vacuum): from 42 s (30 atoms, 27 k-points, 6 steps) to 1.9 min (24 atoms, 36 k-points, 6 steps) on 16 vCPUs (AMD EPYC), summing to 4.9 min.", "r²SCAN single point, 5 runs: from 22 s (12 atoms, 728 k-points) to 2.0 min (24 atoms, 78 k-points, cell with vacuum) on 16 vCPUs (AMD EPYC), summing to 5.3 min.", "r²SCAN single point, 2 runs (6 atoms): 93 s (1,430 k-points) and 99 s (1,482 k-points) on 4 vCPUs (AMD EPYC).", "r²SCAN single point (24 atoms, 104 k-points, cell with vacuum): 71 s on 16 vCPUs (AMD EPYC).", "Together these used 4.6 vCPU-hours.", "These runs were for 4 cuts of its faces together."]}}